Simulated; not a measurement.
{"formula": "MgHg3Se4", "space_group": "P-43m", "property": "surface energy and band edges", "of": {"face": "(1 1 0)", "terminations": ["Hg2Se2, with MgHgSe2 at 2.15 Å beneath it as cut", "MgHgSe2, with Hg2Se2 at 2.15 Å beneath it as cut"]}, "method": {"name": "r²SCAN+rVV10 on a slab, with HSE06 for the band edges that are marked so", "program": "dft", "known_error": "In our tests on ten faces, ionisation energies were on average 0.4 eV off in HSE06 and 0.8 in r²SCAN, and up to 1.1 and 1.7 too low (MgO), and seven faces' affinities 0.3 and 0.4 eV off on average, and up to 0.9 and 1.2; the surface energy is untested."}, "notes": ["The cut breaks 5.7 Hg–Se (2.66 Å) and 1.9 Mg–Se (2.57 Å) bonds per nm², for the two new faces together.", "The slab's two sides differ, so its energy and stress are their means, and any pair of numbers is in the order of the terminations.", "The slab is bare and stoichiometric. A learned potential (PET-OMat) chose its cut and starting positions, from which r²SCAN+rVV10 relaxed it, with its middle held. A reconstruction may have been missed.", "The remaining notes are on the crystal's structure and ground state.", "The ground state's two gaps alone don't show whether spin–orbit coupling has inverted the bands."], "caution": "Some of these results are doubtful; see the notes after them.", "values": {"mean_surface_energy_J_per_m2": 0.37, "ionisation_energy_eV": [5.87, 5.7], "electron_affinity_eV": [5.58, 5.42], "ionisation_energy_hse06_eV": [6.13, 5.97], "electron_affinity_hse06_eV": [5.37, 5.21], "mean_tensile_surface_stress_averaged_over_directions_N_per_m": 0.3, "outer_atoms_move_out_from_slab_middle_A": [{"Se": 0.19, "Hg": -0.6}, {"Mg": -0.56, "Hg": -0.54, "Se": 0.24}]}, "structure": {"cell": {"a": 6.089}, "sites": [["Mg", "1a", 0, 0, 0], ["Hg", "3c", 0, 0.5, 0.5], ["Se", "4e", 0.2437, 0.2437, 0.2437]], "relaxed_in": "r²SCAN+rVV10", "starting_structure": "a calculated one, made by putting other elements into a structure from the Materials Project or the Crystallography Open Database and relaxing it with the learned potential PET-OMat", "slab": {"atoms": 40, "thickness_A": 21.5, "surface_cell": {"a": 6.09, "b": 8.61, "gamma": 90.0}}}, "ground_state": {"method": "r²SCAN+rVV10", "program": "dft", "energy_above_hull_meV_per_atom": 37, "magnetic_order": "none"}, "notes_on_the_results": {"notes": ["The values leave out spin–orbit coupling, which takes the crystal's gap from 0.29 to 0.19 eV, and can move both band edges. If it inverts the bands, the real face may have states that cross the gap.", "Another cut of this face, which the learned potential puts about as low or lower, wasn't calculated to the end or failed a check.", "The remaining notes are on the crystal's structure and ground state.", "In r²SCAN+rVV10, a gap as narrow as this crystal's is often half the real one, or less."]}, "run_times": {"this_property": ["The learned potential PET-OMat, first guess at the structure, which DFT may not use (8 atoms): 10 s on 4 vCPUs (AMD EPYC).", "The learned potential PET-OMat, screening and relaxations of candidate slabs, 3 runs (at most 128 atoms): from 36 s (1 face) to 2.9 min (9 faces) on 16 vCPUs (AMD EPYC), summing to 5.3 min.", "r²SCAN+rVV10 relaxation in a fixed cell, 7 runs (cell with vacuum): from 26 s (24 atoms, 16 k-points, 7 steps) to 79 s (48 atoms, 8 k-points, 6 steps) on 16 vCPUs (AMD EPYC), summing to 5.4 min.", "r²SCAN+rVV10 single point, 10 runs (cell with vacuum): from 18 s (24 atoms, 25 k-points) to 88 s (48 atoms, 15 k-points) on 16 vCPUs (AMD EPYC), summing to 6.8 min.", "r²SCAN+rVV10 single point, 5 runs: from 13 s (8 atoms, 150 k-points) to 34 s (24 atoms, 6 k-points, cell with vacuum) on 4 vCPUs (AMD EPYC), summing to 1.8 min.", "r²SCAN+rVV10 single point with band energies, 3 runs (cell with vacuum): from 35 s (32 atoms, 25 k-points, bands at 11 k-points) to 2.6 min (48 atoms, 15 k-points, bands at 17 k-points) on 16 vCPUs (AMD EPYC), summing to 4.5 min.", "r²SCAN+rVV10 single point with band energies (8 atoms, 5×5×5 k-mesh, bands at 1 k-point): 8 s on 4 vCPUs (AMD EPYC).", "HSE06 single point with band energies, 2 runs (8 atoms, 5×5×5 k-mesh): 39 s (bands at 3 k-points) and 60 s (bands at 1 k-point) on 16 vCPUs (AMD EPYC).", "HSE06 single point, 3 runs (cell with vacuum): from 52 s (24 atoms, 9 k-points) to 2.7 min (32 atoms, 6 k-points) on 16 vCPUs (AMD EPYC), summing to 4.8 min.", "Together these used 7.8 vCPU-hours.", "These runs were for 4 cuts of its faces together."]}}